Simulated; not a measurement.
{"formula": "Rb2YTe3O12", "space_group": "R-3m", "property": "band gap", "method": {"name": "HSE06, without phonons or spin–orbit coupling", "program": "dft", "known_error": "In our tests HSE06 and r²SCAN disagreed on which magnets are half-metals, as on Co₂MnSi and Co₂FeSi, and we have no test of one spin's gap against measurement."}, "notes": ["HSE06 exaggerates a metal's splitting of the spins, and can make a half-metal of one that really has no such gap, or no moments.", "The calculation keeps the crystal's symmetry, so it could miss a gap that needs orbitals or charges to order, or atoms to pair.", "The remaining notes are on the crystal's structure and ground state.", "Without a U, r²SCAN can turn an insulating oxide or halide with moments into a metal.", "r²SCAN can give a metal moments that are too large, or that the real one lacks, and can choose the wrong order."], "caution": "The crystal's structure or ground state is in some doubt; see the notes after the results.", "structure": {"cell": {"a": 7.32, "c": 18.592}, "sites": [["Rb", "6c", 0, 0, 0.3794], ["Y", "3a", 0, 0, 0], ["Te", "9d", 0.5, 0, 0.5], ["O", "18h", 0.1316, 0.8684, 0.1809], ["O", "18h", 0.1452, 0.8548, 0.9322]], "relaxed_in": "r²SCAN", "starting_structure": "a calculated one from the Alexandria database"}, "values": {"band_gap_eV": 0.0, "gap_of_one_spin_eV": 3.72, "sizes_of_the_largest_moments_within_atomic_spheres_μB": {"O": 0.1}}, "ground_state": {"method": "r²SCAN", "program": "dft", "energy_above_hull_meV_per_atom": 47, "band_gap_eV": 0.0, "band_gap_with_spin_orbit_eV": 0.0, "magnetic_order": "ferromagnetic", "kind_of_order_is_decided_in_this_method": false}, "notes_on_the_results": {"notes": ["It is a half-metal in HSE06: the majority spin has a gap of 3.72 eV, with the Fermi level about 0.5 eV above the gap's lower edge.", "In r²SCAN it is a half-metal too.", "The remaining notes are on the crystal's structure and ground state.", "The magnetic order is undecided, since the lowest states are too close to rank with confidence.", "The ground state's Fermi level lies about 0.2 eV below a gap of about 2.3 eV, with 1 hole between them for every 18 atoms."]}, "run_times": {"this_property": ["HSE06 single point with band energies (18 atoms, 4×4×4 k-mesh, bands at 4 k-points, spin-polarised): 93 s on 16 vCPUs (Intel Xeon)."]}}